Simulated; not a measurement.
{"material": "amorphous H₅₀B₂₀N₁₈C₁₂ at 1.810 g/cm³", "nominal_atomic_percent": {"B": 20.0, "C": 12.0, "H": 50.0, "N": 18.0}, "how_its_cells_were_made": "Learned potentials (NEPs) cooled 6 melts of about 156 atoms (starting temperature 3400 to 3800 K) at 8.1 to 130 K/ps, at the stated density. Of several coolings of each, the amorphous one of lowest energy was annealed by the learned potential PET-MAD. The amorphous ones were 5 from NEP89. VASP, in r²SCAN+rVV10 without spin, then relaxed each glass's atoms at 0 K. Springs hindered gas molecules from forming while it was hot. The density is an input. So fast a quench leaves far more dangling bonds than a real film has, and the composition may really crystallise or unmix.", "remarks": ["Some of these results are doubtful; see the notes after them."], "cell": "Number 1 of 5. One cell's values scatter about the glass's.", "atoms_in_the_cell": {"B": 31, "C": 19, "H": 77, "N": 28}, "structure": {"method": "A learned potential's quench, last relaxed in r²SCAN+rVV10 by our DFT code.", "cubic_cell_side_angstrom": 9.823, "positions_angstrom": {"B": [[6.54, 6.24, 6.93], [4.06, 0.55, 5.02], [5.62, 2.57, 5.4], [5.29, 2.74, 7.87], [2.85, 8.64, 6.7], [5.28, 1.88, 3.25], [6.83, 3.14, 1.25], [3.89, 6.32, 7.26], [7.73, 8.45, 6.22], [4.58, 3.92, 9.72], [6.66, 0.29, 4.73], [7.62, 2.21, 8.75], [8.92, 6.76, 7.52], [1.96, 7.49, 2.97], [1.49, 0.95, 6.95], [5.28, 8.25, 5.75], [7.54, 2.81, 6.95], [0.19, 3.01, 7.24], [3.49, 6.3, 9.03], [4.12, 4.64, 5.38], [0.3, 8.57, 6.15], [1.64, 6.88, 7.62], [4.34, 8.3, 3.35], [3.66, 1.65, 6.28], [5.19, 5.32, 1.11], [2.95, 2.21, 8.61], [3.53, 5.71, 3.03], [2.26, 6.38, 5.26], [8.83, 0.79, 6.94], [5.29, 4.02, 3.3], [6.84, 4.5, 9.03]], "C": [[8.8, 3.63, 6.52], [2.68, 2.31, 1.25], [5.51, 9.44, 8.75], [8.5, 8.83, 1.32], [8.18, 4.98, 3.97], [7.95, 0.82, 4.05], [7.73, 8.81, 0.02], [0.28, 7.76, 4.76], [2.02, 9.49, 0.36], [9.45, 5.91, 1.34], [5.68, 8.5, 2.59], [5.51, 9.37, 1.38], [1.1, 0.84, 0.12], [1.91, 2.13, 9.79], [0.37, 4.64, 1.02], [0.88, 1.97, 3.93], [1.65, 3.23, 4.25], [6.2, 8.84, 0.12], [7.39, 6.21, 3.61]], "H": [[5.87, 7.8, 0.15], [2.56, 3.32, 3.67], [7.58, 4.33, 4.6], [5.37, 5.9, 8.62], [3.57, 7.34, 1.62], [1.68, 9.77, 5.25], [3.39, 0.36, 2.97], [8.51, 4.43, 3.09], [2.89, 9.56, 9.54], [0.06, 4.28, 0.05], [5.84, 6.34, 1.03], [0.27, 1.67, 4.77], [6.55, 5.3, 6.19], [6.8, 6.55, 9.0], [1.09, 3.65, 7.66], [2.58, 9.18, 3.97], [1.53, 1.12, 3.69], [8.98, 5.86, 8.28], [6.11, 1.4, 0.2], [7.06, 2.92, 3.33], [6.83, 2.79, 5.58], [0.27, 8.21, 8.23], [6.58, 6.37, 4.32], [5.15, 0.63, 8.92], [2.1, 1.99, 2.1], [5.33, 7.71, 7.57], [8.69, 4.7, 6.57], [8.0, 7.1, 3.6], [4.45, 9.43, 1.1], [0.42, 0.98, 0.97], [4.59, 8.87, 8.58], [8.19, 8.04, 1.98], [3.01, 3.33, 1.43], [9.46, 6.89, 4.87], [1.92, 3.28, 5.31], [5.78, 0.57, 1.65], [9.67, 6.27, 2.33], [5.94, 7.5, 2.25], [7.76, 1.12, 3.02], [6.16, 9.51, 7.88], [4.26, 1.84, 2.7], [9.08, 3.39, 5.49], [2.9, 8.85, 7.88], [8.72, 2.66, 9.03], [9.65, 8.38, 3.98], [9.07, 5.21, 4.55], [9.72, 6.7, 0.64], [6.53, 8.81, 3.18], [0.23, 2.09, 3.06], [1.31, 6.16, 9.54], [8.08, 9.61, 9.19], [0.16, 3.85, 1.74], [1.45, 4.77, 1.01], [6.94, 6.1, 2.63], [3.56, 1.68, 1.18], [3.77, 7.36, 9.65], [4.26, 6.45, 4.75], [8.27, 1.73, 4.55], [1.21, 2.95, 9.66], [3.97, 4.2, 7.45], [7.94, 3.54, 1.47], [8.01, 7.89, 9.32], [9.56, 8.72, 1.14], [8.39, 9.77, 1.86], [4.6, 9.69, 6.89], [8.79, 0.14, 4.04], [1.58, 8.51, 0.17], [7.98, 4.6, 9.35], [0.45, 0.66, 9.09], [2.37, 9.48, 1.39], [1.45, 5.52, 5.56], [4.77, 7.81, 4.5], [1.05, 4.11, 4.04], [1.22, 7.96, 2.18], [7.61, 1.17, 0.79], [8.38, 5.76, 1.24], [2.51, 5.23, 2.6]], "N": [[0.25, 1.57, 7.08], [4.94, 3.69, 4.66], [7.64, 1.41, 7.43], [7.78, 7.14, 6.81], [4.25, 2.79, 8.86], [6.23, 2.89, 2.74], [2.68, 7.11, 6.58], [2.71, 1.58, 7.34], [3.41, 7.29, 2.64], [5.26, 7.11, 6.74], [4.77, 5.02, 2.53], [5.46, 1.13, 4.49], [6.56, 8.91, 5.51], [7.01, 1.85, 0.34], [4.04, 5.17, 0.09], [1.58, 7.32, 4.28], [4.92, 2.23, 6.62], [6.65, 3.3, 8.08], [3.5, 9.58, 3.78], [1.97, 6.28, 8.79], [8.86, 9.33, 6.38], [3.53, 5.76, 4.57], [0.34, 7.6, 7.4], [6.38, 5.82, 8.43], [4.19, 9.23, 6.08], [3.92, 4.9, 6.74], [5.97, 4.09, 0.48], [1.59, 9.46, 6.21]]}}, "density": {"method": "It's an input.", "g_per_cm3": 1.81}, "pressure": {"method": "The static pressure at that density, in r²SCAN+rVV10 by our DFT code.", "known_error": "It was within 1.5 GPa of VASP's in 19 films. It depends on the quench, and isn't a prediction of a deposited film's stress.", "gpa": 9.4}, "thermal_conductivity": {"method": "Calculated by the harmonic theory of Allen and Feldman, in r²SCAN+rVV10 without spin, by our plane-wave PAW DFT code. That relaxed the cell's atoms again at its volume, to 0.003 eV/Å, and found its force constants by perturbation theory, at 500 eV and the k-point (¼, ¼, ¼). They were interpolated to 4×4×4 wavevectors, with the long-ranged forces of the Born charges. A mode's diffusivity sums its couplings to the others by the heat flux, and we gave that sum's delta function a Gaussian's standard deviation of 2.3 meV, which is four spacings of the lower half of the modes. The modes have Bose–Einstein statistics, and the structure is frozen at every temperature. Anharmonicity, the long free paths of sound waves, any electrons' heat and a film's interfaces are left out.", "known_error": "It failed its check, and can read far too low. For 17 films of silicon nitride, silicon and carbon at room temperature, it gave a median 0.7 of the measured value, and 0.4 to 1.0 for eight in ten. It told them apart no better than one constant does. Hydrogenated silicon came out at a third of the measured value, and a bulk diamond-like carbon at under a tenth. Three carbon films read 0.8 to 1.5 at room temperature, and 0.4 to 0.9 at 100 K.", "at_300_k_w_per_m_k": 0.971, "along_x_y_and_z_at_300_k_w_per_m_k": [1.08, 0.906, 0.922], "by_temperature_w_per_m_k": {"100 K": 0.377, "150 K": 0.577, "200 K": 0.738, "250 K": 0.866, "300 K": 0.971, "400 K": 1.13, "500 K": 1.23, "600 K": 1.31}}, "dielectric_response": {"method": "Perturbation theory in r²SCAN+rVV10 by our DFT code, on a shifted 2×2×2 mesh, with the ions' part from the harmonic modes at Γ. One soft mode can dominate that part in a cell.", "known_error": "These weren't checked against measurements, and defect levels in a quenched cell's gap can inflate them. In 16 cells the electronic constant was a median 7% above that of a method in VASP, and the static one 11%.", "electronic_dielectric_constant": 3.55, "static_dielectric_constant": 4.75, "mean_born_charges_e": {"B": 1.64, "C": -0.15, "H": 0.0, "N": -1.72}}, "notes_on_the_results": {"remarks": ["1 of the 6 melts ended with crystallites or stacked layers, and is left out.", "The cells together hold free molecules, which a real film might lose: 6 C2H6, 3 CH4."]}, "run_times": ["r²SCAN+rVV10 relaxation, perturbation theory with a field and Allen–Feldman sums in our DFT code (155 atoms): 746 s on 16 vCPUs (AMD EPYC)."]}